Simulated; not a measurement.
{"formula": "Ca8AgIn2", "space_group": "C2/m", "property": "optical response and colour of a metal", "method": {"name": "r²SCAN", "program": "dft", "known_error": "In our tests on 21 metals, its reflectance near 633 nm missed the measured one by 4 percentage points in the median, but by 19 to 28 in copper, TiN and AuAl₂, and in an earlier test by 38 in VN."}, "notes": ["The spectrum is that of independent particles, without local fields or spin–orbit coupling. The free electrons' damping isn't calculated, but taken as 0.1 eV. The transitions between bands are smeared by 0.1 eV, and their lifetimes, which would smooth peaks and dips, are left out.", "A reflectance is a flat surface's at normal incidence, and the colour is that of its mirror reflection in daylight. They and ε are means over polarisations. The film is free-standing and has that mean ε, and the sunlight is AM1.5G. The sphere is far smaller than the wavelength, and a value for a range is a mean over photon energy.", "The lowest plasmon is taken as the first energy at which ε₁ rises through zero with an ε₂ under 2, or under 5 if that zero is sharp. The strongest peak of energy loss can lie far higher. Over 8 eV ε₁ often grazes zero, so the plasmon can be many eV wide, and another zero could have counted. Its energy hasn't been tested against measurement."], "values": {"unscreened_plasma_energy_of_free_electrons_eV": 1.97, "least_unscreened_plasma_energy_over_polarisations_eV": 1.69, "polarisation_of_plasmon_and_onset": "in the direction in which the crystal conducts best", "lowest_plasmon_eV": 10.25, "interband_onset_eV": null, "reflectance_percent": {"450 nm": 55, "550 nm": 55, "633 nm": 59, "650 nm": 61}, "permittivity_at_633_nm": {"ε1": -6.7, "ε2": 11}, "interband_ε2": {"0.5 eV": 49, "0.75 eV": 43, "1 eV": 33, "1.25 eV": 26, "1.5 eV": 20, "2 eV": 11, "3 eV": 4.6, "5 eV": 3.3}, "plasmonic_quality_−ε1/ε2_at_633_nm": 0.61, "colour_CIELAB": {"L*": 80, "a*": 1, "b*": 0, "C*": 1}, "sunlight_absorbed_by_an_opaque_piece_percent": 40, "daylight_through_a_10_nm_film_percent": 39, "width_of_hyperbolic_range_eV": 0.0, "absorption_of_a_small_sphere_in_water_um2_per_um3": {"400 to 700 nm": 36, "700 to 1350 nm": 6.3}, "mean_interband_ε2_from_800_to_2500_nm": 33}, "structure": {"cell": {"a": 19.009, "b": 5.42, "c": 7.468, "beta": 109.09}, "sites": [["Ca", "4i", 0.0978, 0, 0.4424], ["Ca", "4i", 0.1608, 0, 0.9547], ["Ca", "4i", 0.2964, 0, 0.7042], ["Ca", "4i", 0.4756, 0, 0.2145], ["Ag", "2a", 0, 0, 0], ["In", "4i", 0.3193, 0, 0.2975]], "relaxed_in": "r²SCAN", "starting_structure": "a calculated one from the Alexandria database"}, "ground_state": {"method": "r²SCAN", "program": "dft", "energy_above_hull_meV_per_atom": 26, "magnetic_order": "none"}, "notes_on_the_results": {"notes": ["The free electrons' plasma energy is 1.97 eV (2.2 at 26° from c, 2.0 along b and 1.7 at 45° from a). The plasmon is given for light polarised in the direction in which the crystal conducts best. That polarisation's ε₁ first rises through zero at 0.68 eV, but with an ε₂ of 39 that is too damped to count as a plasmon. The lowest zero that is sharp, or has little loss, is the plasmon at 10.25 eV.", "Up to 8 eV, the mean ε₂ of the transitions between bands has a local peak of 3.9 at 5.6 eV. For light polarised in the direction in which the crystal conducts best, the ε₂ of the transitions between bands is already over 1 at 0.3 eV, the lowest energy that is looked at, so no onset is given. A clear window, in which it stays under 1 just above the plasmon, is looked for only where the plasmon lies under 5 eV.", "At 633 nm, by axis, ε is −9.4 + 11i at 37° from a, −6.7 + 13i at 18° from c and −4.0 + 8.9i along b. Depending on the polarisation, the reflectance runs from 52 to 64%, a contrast of 12 points.", "The absorption of a small sphere of it in water has no strong, clear peak between 0.5 and 5 eV, but rises to 78 μm² per μm³ by 5 eV. The sphere's plasmon needs ε₁ near −3.5 and a small ε₂.", "From 4.43 eV to 5.58 eV, ε₁ is negative for one polarisation and positive for another, and that is the widest of several such stretches. But to count as hyperbolic it has to be larger in size than ε₂ in both, and no such range is 0.05 eV wide. Within that stretch it comes nearest at 4.68 eV, where ε is −0.66 + 3.0i at 54° from a and 0.60 + 3.1i at 35° from c."]}, "run_times": {"this_property": ["r²SCAN single point with independent-particle optics (11 atoms, 200 k-points, 100-point k-mesh for the optics, 201 bands, k·p interpolation between the k-points): 78 s on 16 vCPUs (AMD EPYC)."]}}